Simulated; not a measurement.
{"formula": "TiFe2", "space_group": "P6_3/mmc", "property": "dilute substitutional solute", "of": {"solute": "Cu"}, "method": {"name": "r²SCAN supercell, relaxed in a fixed cell and corrected for its strain", "program": "dft", "known_error": "In pure non-magnetic metals, plain r²SCAN missed 22 measured heats of solution by 0.13 eV on average and up to 0.5, 32 changes of volume by 0.6 Å³ and up to 3.8, with transition metals' the worst, and 18 bindings with a vacancy by 0.07 eV and up to 0.2, and all three heats at saturation were 0.3 to 0.7 eV too high; no compound was checked; no magnet was checked in this functional."}, "notes": ["One atom of Cu took the place of one of Fe or Ti in a ferrimagnetic supercell of 96 atoms that repeats every 9.7 Å, and the atoms were relaxed in the fixed cell. Each of three unlike sites was calculated.", "An element's sites are numbered in the order in which the structure lists them.", "The remaining notes are on the crystal's structure and ground state.", "A real form can lie above another if it is made at high pressure or temperature. DFT can also misrank two forms, as r²SCAN puts rutile above anatase, and hcp Co above bcc.", "r²SCAN puts the magnetic metals Cr, Fe and Co too low in energy beside many of their compounds, so one that has been made can seem unstable, most of all where that element is among its competing phases.", "r²SCAN can give a metal moments that are too large, or that the real one lacks, and can choose the wrong order."], "values": {"replaces": "Fe", "site": ["Fe", "2a", 0, 0, 0], "heat_of_solution_from_its_element_eV": 0.37, "chemical_potential_of_the_replaced_atom_for_that_heat_from_its_element_eV": -0.18, "heat_of_solution_at_saturation_eV": 0.42, "change_of_volume_Å3_per_solute_atom": -0.5}, "structure": {"cell": {"a": 4.844, "c": 7.852}, "sites": [["Ti", "4f", "1/3", "2/3", 0.0604], ["Fe", "2a", 0, 0, 0], ["Fe", "6h", 0.8311, 0.6622, 0.25]], "relaxed_in": "r²SCAN", "starting_structure": "a measured one from the Crystallography Open Database"}, "ground_state": {"method": "r²SCAN", "program": "dft", "energy_above_hull_meV_per_atom": 7, "magnetic_order": "ferrimagnetic"}, "notes_on_the_results": {"notes": ["Its heat of solution on Fe1 is 0.37 eV, counted from fcc Cu (space group Fm-3m). That is for the growth of the host that favours the solute most, with a chemical potential, counted from the element at 0 K, of −0.18 eV for Fe, in equilibrium with solid TiFe from the Materials Project. The heat would be 0.54 eV on Fe2 and 0.89 eV on Ti, in the growth that favours each. So those differences needn't be site preferences. The Cu prefers the site of Fe1 to that of Ti by 0.88 eV where the host is grown poorest in Fe, and the site of Fe1 to that of Ti by 0.35 eV where it is poorest in Ti. At saturation the heat on Fe1 is 0.42 eV, with chemical potentials, counted from the elements at 0 K, of −0.05 eV for Cu and −0.18 eV for Fe, in equilibrium with solid TiCu₂ from the Materials Project. The higher the heat at saturation, the less dissolves.", "With the Cu on Fe1, relaxing moves the nearest atoms: 6 Fe by 0.01 Å outwards; 6 Ti by 0.01 Å outwards. The Cu stays on the site, and as nearest neighbours has 6 Fe at 2.43 Å and 6 Ti at 2.84 Å. By the cell's stress and the host's bulk modulus, each atom of Cu would shrink the crystal by 0.5 Å³, or 4% of a mean atom's volume. The Cu has next to no moment. It changes the crystal's net moment by −3.04 μB.", "On Fe2 the Cu would change the volume by +0.1 Å³, and has 6 Fe at 2.40 to 2.49 Å and 6 Ti at 2.82 to 2.86 Å. On Ti it would change the volume by −3.7 Å³, and has 12 Fe at 2.79 to 2.84 Å and 4 Ti at 2.87 Å.", "No site between the atoms was calculated. Each cell was relaxed again after the Cu had been pushed 0.3 Å off its place, so that no symmetry could hold it. That gained no more than 0.02 eV. A lower form may still have been missed. Zero-point motion and the entropy of vibrations are left out.", "The remaining notes are on the crystal's structure and ground state.", "The crystal lies 7 meV per atom above another structure of this formula, one built by analogy in space group Fd-3m."]}, "run_times": {"this_property": ["Choice of a supercell: 2 s on 16 vCPUs (AMD EPYC).", "r²SCAN single point (12 atoms, 1,152 k-points, spin-polarised): 63 s on 4 vCPUs (Intel Xeon 6975P-C).", "r²SCAN single point, 11 runs (spin-polarised): from 19 s (12 atoms, 1,152 k-points) to 21 min (96 atoms, 144 k-points) on 16 vCPUs (Intel Xeon), summing to 61 min.", "r²SCAN relaxation in a fixed cell, 9 runs (96 atoms, 18 k-points, spin-polarised): from 97 s (3 steps) to 15 min (5 steps) on 16 vCPUs (Intel Xeon), summing to 64 min.", "Together these used 33 vCPU-hours.", "Its runs, timed or not, include those on the perfect crystal, but not any shared ones behind its elements' energies and its competing phases."]}}